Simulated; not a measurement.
{"formula": "Ca5PdPt4", "space_group": "P4/mmm", "property": "electric field gradients and quadrupole couplings", "method": {"name": "r²SCAN", "program": "dft", "known_error": "In our tests on 74 crystals, 83 quadrupole couplings of various elements lay typically 10% from the measured ones, and within 25% four times in five, though small ones can be far off."}, "notes": ["Spin–orbit coupling is left out, which can move the gradients at and beside Pt. In our tests it moved some heavy elements' by next to nothing, and Bi's in Bi₂Se₃ by over half."], "caution": "Some of these results are doubtful; see the notes after them.", "structure": {"cell": {"a": 3.482, "c": 17.272}, "sites": [["Ca", "1a", 0, 0, 0], ["Ca", "2g", 0, 0, 0.1983], ["Ca", "2g", 0, 0, 0.3958], ["Pd", "1d", 0.5, 0.5, 0.5], ["Pt", "2h", 0.5, 0.5, 0.0995], ["Pt", "2h", 0.5, 0.5, 0.2989]], "relaxed_in": "r²SCAN", "starting_structure": "a calculated one from the Alexandria database"}, "values": {"sites": null}, "ground_state": {"method": "r²SCAN", "program": "dft", "energy_above_hull_meV_per_atom": 41, "magnetic_order": "none"}, "notes_on_the_results": {"notes": ["The gradients are for atoms at rest. Vzz is the tensor's principal value of largest size, in 10²¹ V/m², and η its asymmetry. A site's number counts its element's sites in the structure's order. None is given as a value, since a gradient at Pt didn't settle.", "At Pt1, Vzz = −1.19 along c and η = 0.", "The gradient at Pt2 didn't settle, since its Vzz of about −0.81 changes by 0.26 on a coarser mesh of k-points.", "By Löwdin's projections, Pt1's d orbitals hold 9.23 electrons, and dxy + dx²−y² − (dxz + dyz)/2 − dz² is +0.01, with z along the axis of Vzz. These counts move charge from anions to cations, so they compare only between sites with like neighbours, and to about 0.03 electron. A positive imbalance makes Vzz more positive, but uneven p orbitals, which aren't counted, often outweigh it.", "Vzz at other sites: Ca1 +0.20, Ca2 +0.28, Ca3 −0.07, Pd −1.28.", "At another element's site that isn't called unsure, a coarser mesh of k-points may change the gradient by up to a quarter, or by 0.04 × 10²¹ V/m² where it is small."]}, "run_times": {"this_property": ["r²SCAN single point with electric field gradients (10 atoms, 1,944 k-points, 800 eV cutoff): 43 s on 16 vCPUs (AMD EPYC).", "r²SCAN single point with electric field gradients (10 atoms, 900 k-points, 800 eV cutoff): 86 s on 4 vCPUs (AMD EPYC).", "r²SCAN single point (10 atoms, 392 k-points): 33 s on 4 vCPUs (AMD EPYC).", "Together these used 19 vCPU-minutes."]}}